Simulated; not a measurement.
{"material": "amorphous SiO₂/largely crystalline HfO₂ with an oxide layer of Sr, at 10.9×10¹⁴ cations/cm²", "family": "thinner and thicker dipole layers between amorphous silica and largely crystalline hafnia", "design": {"dopant": "Sr", "codopant": null, "share": 50, "cations": 12}, "added_cations_1e14_per_cm2": {"Sr": 10.88}, "method": "Learned potentials made this structure. NEP89 quenched the two films, and PET-MAD relaxed them, and then, with every mass set to 25 u, melted the middle of the stack at 5000 K, held it at 3200 K for 4.5 ps, cooled it to 1400 K in 9 ps and then to 100 K, and relaxed it. r²SCAN at 500 eV (PAW, Γ point, dipole correction) then relaxed it for up to 12 steps, towards 0.12 eV/Å. Atoms tagged 0 stayed where the potentials put them, and those tagged 2 moved as one body. The undoped stacks' and crystalline oxides' values were calculated beforehand in the DFT code, with the same PAW files. A threshold shift is the vacuum step of a blank, which is the same stack with a layer of HfO₂, less this stack's. The blank's layer has as many cations as this one. What HSE06 adds to the blank is taken from a blank with eight. No cell was tested for whether bonds still join the silica to the hafnia.", "check_against_measurements": "At this dose the method failed its check. With La, Al and Y, mean shifts from the blank were 0.37 V off, where predicting no shift gives 0.29, though the three came out in the measured order. From the stack with no layer, which wasn't the check's zero, they were 0.20 V off. The measured values were interpolated or scaled from other doses, and the other elements and quantities are unchecked at this one. Measured with Sr alone, in other stacks: the most negative of five caps of unknown dose (Kirsch et al., Applied Physics Letters, 2008), whose shifts were 0.25 to 0.6 V in size (Sivasubramani et al., VLSI Symposium 2007).", "limits": "There is no silicon channel, gate metal or fixed charge, and the layer was put at the interface by hand. The potentials have no explicit long-range electrostatics. PET-MAD's energies favour large dipoles more than r²SCAN's do, so it probably exaggerates differences between layers. The slab's free faces can set its gap. The melt's height is fixed by an assumed volume for each oxide, which the added thickness mostly repeats.", "note": "This is one small glass. Its step scatters from glass to glass by 0.6 to 1.2 V, depending on the layer, so only the mean of many is a prediction. A state's shares are as the DFT code divides it among the atoms, and another division would give other shares.", "zero_of_the_shifts": "The blank only adds HfO₂ to HfO₂, which should shift nothing, yet its vacuum step lies 0.41 ± 0.05 V from that of the stack with no layer, for an unknown cause. So the zero of these shifts is unsure by about that much, and those from the blank were mostly more negative than the measured ones.", "threshold_shift_of_all_cells_V": {"mean": -1.608, "standard_error": 0.092, "cells": 128, "mean_from_the_stack_with_no_layer": -1.198}, "r2SCAN": {"vacuum_step_hafnia_less_silica_eV": 0.946, "slab_gap_eV": 3.157, "highest_filled_state_shares": {"O": 0.95, "Si": 0.0, "Hf": 0.05, "Sr": 0.0}, "lowest_empty_state_shares": {"O": 0.64, "Si": 0.25, "Hf": 0.0, "Sr": 0.1}, "threshold_shift_V": -2.51, "largest_force_left_eV_per_angstrom": 0.418, "dopants": {"Sr": {"effective_coordination_number": 5.94, "oxygen_bond_angstrom": 2.578, "share_of_its_oxygens_on_Si": 0.66, "share_of_its_oxygens_on_Hf": 0.47}}, "Si_O_Si_bridges": 40, "oxygens_on_one_Si": 17, "O_O_bonds": 0}, "structure_from_the_learned_potentials": {"cell_angstrom": [10.5, 10.5, 31.0], "elements": "O O O O O O Si O O O O O Si Si O O Si O O Si O O Si Si O O O Si O Si Si O O O O O Si O O O Si O O Si Si Si O Si Si Si Si Si O O Si Si O O O O O Si O O Si O O O O O O O Hf O Hf Hf O Hf Hf Hf O Hf O O O O O O O Hf Hf O Hf Hf O O O O Hf O O O Hf O O O O Hf O O O O O Hf O O O Hf Hf Hf O Hf O O O Hf Hf O O O O O O O O O O Hf Hf O O O Hf O Sr O Sr Sr Sr O Sr O O O Sr O O Sr O Sr Sr Sr Sr Sr O O O O", "tags": "110111010000111101000011111101010110011010100010111110011111100110000001211121212222122121212111212211212112111221112111122221221122122221211122111111111111111111111111", "positions_angstrom": [[5.33, 9.272, 10.196], [3.422, 2.589, 12.449], [5.738, 10.232, 6.549], [5.824, 9.738, 18.054], [7.403, 5.508, 16.097], [5.764, 1.279, 10.586], [6.43, 6.566, 7.777], [7.836, 8.741, 13.582], [1.25, 0.537, 7.662], [0.655, 1.933, 5.542], [3.642, 8.702, 6.987], [6.142, 5.999, 9.299], [7.168, 3.952, 16.317], [4.522, 7.915, 10.704], [10.04, 1.136, 9.293], [3.182, 0.15, 16.485], [0.728, 7.141, 8.178], [1.942, 2.002, 9.902], [9.621, 7.134, 5.632], [8.644, 1.46, 8.516], [10.139, 5.967, 7.936], [3.02, 0.403, 5.869], [6.665, 9.469, 16.7], [6.12, 1.645, 14.828], [6.152, 0.926, 13.306], [9.675, 3.866, 11.063], [7.749, 10.307, 11.502], [0.38, 1.101, 13.626], [0.461, 9.756, 5.436], [2.649, 10.181, 15.086], [0.999, 1.764, 8.699], [3.401, 8.161, 11.776], [2.16, 6.698, 7.526], [0.599, 7.384, 9.82], [7.117, 4.632, 11.132], [4.944, 6.432, 7.063], [1.363, 0.512, 6.046], [7.889, 2.617, 9.381], [7.698, 2.428, 11.988], [7.773, 0.113, 8.29], [4.685, 0.235, 9.957], [8.379, 9.39, 6.12], [8.424, 6.876, 10.574], [7.14, 9.61, 7.177], [4.124, 10.233, 6.927], [3.674, 7.267, 7.698], [4.711, 2.279, 15.135], [10.28, 2.947, 6.527], [9.962, 7.156, 11.098], [6.826, 1.092, 11.828], [3.028, 1.077, 12.386], [6.954, 6.191, 10.699], [0.104, 6.184, 12.154], [0.056, 8.493, 7.583], [9.87, 8.713, 6.13], [8.21, 3.411, 10.772], [9.868, 8.724, 11.694], [0.311, 2.675, 13.848], [8.502, 3.322, 16.978], [9.529, 0.287, 13.319], [6.584, 0.476, 15.864], [9.252, 5.818, 6.579], [8.962, 2.128, 7.065], [3.472, 0.267, 11.036], [8.732, 9.572, 12.59], [9.746, 4.379, 5.936], [3.961, 7.389, 9.293], [6.796, 8.162, 7.84], [7.65, 5.815, 6.985], [4.055, 0.388, 8.42], [0.745, 3.134, 7.842], [3.463, 0.221, 13.716], [5.176, 6.637, 24.033], [1.406, 3.698, 21.09], [5.573, 4.58, 19.135], [8.751, 3.77, 18.936], [5.175, 2.753, 25.507], [6.934, 2.748, 21.482], [3.425, 4.049, 25.137], [1.966, 4.64, 18.164], [1.676, 2.754, 25.509], [6.927, 9.3, 25.134], [10.426, 0.27, 23.748], [6.926, 2.8, 23.552], [4.807, 6.406, 19.384], [5.178, 8.006, 25.504], [5.175, 10.446, 25.559], [7.509, 5.55, 19.262], [3.424, 2.799, 23.552], [7.806, 7.203, 15.061], [3.426, 9.3, 25.134], [3.72, 0.712, 19.916], [6.923, 4.05, 25.136], [0.362, 5.459, 20.851], [1.628, 6.606, 21.993], [2.131, 6.016, 16.812], [3.426, 0.272, 23.745], [5.256, 7.018, 21.891], [8.674, 6.636, 24.034], [10.429, 8.05, 23.548], [3.258, 8.675, 20.327], [1.747, 1.236, 21.961], [10.426, 9.297, 25.136], [9.565, 2.02, 19.245], [3.427, 5.522, 23.747], [5.892, 8.334, 15.762], [6.882, 2.855, 19.459], [1.675, 6.636, 24.032], [9.289, 3.967, 20.968], [7.076, 3.044, 14.865], [8.831, 6.485, 21.936], [8.676, 8.005, 25.505], [8.675, 10.446, 25.564], [7.032, 6.494, 21.022], [3.782, 3.605, 19.347], [1.312, 9.45, 18.249], [10.427, 2.797, 23.554], [10.445, 2.088, 21.078], [9.531, 8.491, 21.397], [3.129, 2.343, 20.953], [8.553, 1.537, 21.886], [5.177, 1.386, 24.034], [3.427, 8.049, 23.55], [1.675, 5.195, 25.56], [5.175, 5.196, 25.561], [3.416, 6.887, 21.005], [1.676, 1.386, 24.036], [8.677, 2.755, 25.509], [5.246, 1.719, 21.772], [6.073, 4.574, 21.212], [8.672, 5.195, 25.563], [6.924, 5.522, 23.747], [10.351, 7.391, 20.065], [6.929, 8.05, 23.549], [1.675, 8.004, 25.503], [6.928, 0.274, 23.746], [1.677, 10.445, 25.562], [1.844, 10.154, 19.976], [10.425, 4.05, 25.138], [7.134, 6.078, 13.56], [10.491, 10.146, 20.864], [7.667, 8.44, 20.659], [8.678, 1.387, 24.037], [10.423, 5.522, 23.749], [5.137, 8.778, 13.564], [2.961, 5.102, 13.388], [5.232, 4.493, 13.121], [4.549, 1.604, 17.699], [2.598, 3.298, 14.873], [5.81, 3.834, 17.21], [1.274, 9.803, 10.407], [2.818, 8.597, 14.971], [8.164, 8.815, 16.701], [1.118, 0.354, 14.903], [0.464, 1.199, 17.395], [1.383, 0.789, 12.346], [0.003, 4.918, 18.73], [5.549, 9.776, 20.638], [1.987, 3.002, 17.093], [1.578, 4.021, 11.49], [9.071, 4.557, 13.606], [10.218, 7.514, 17.63], [1.554, 6.782, 14.207], [3.652, 8.182, 17.453], [9.712, 6.749, 15.108], [2.187, 5.893, 19.751], [1.5, 1.638, 19.592], [5.736, 7.023, 11.448]]}, "structure_after_r2SCAN": {"cell_angstrom": [10.5, 10.5, 31.0], "elements": "O O O O O O Si O O O O O Si Si O O Si O O Si O O Si Si O O O Si O Si Si O O O O O Si O O O Si O O Si Si Si O Si Si Si Si Si O O Si Si O O O O O Si O O Si O O O O O O O Hf O Hf Hf O Hf Hf Hf O Hf O O O O O O O Hf Hf O Hf Hf O O O O Hf O O O Hf O O O O Hf O O O O O Hf O O O Hf Hf Hf O Hf O O O Hf Hf O O O O O O O O O O Hf Hf O O O Hf O Sr O Sr Sr Sr O Sr O O O Sr O O Sr O Sr Sr Sr Sr Sr O O O O", "tags": "110111010000111101000011111101010110011010100010111110011111100110000001211121212222122121212111212211212112111221112111122221221122122221211122111111111111111111111111", "positions_angstrom": [[5.286, 9.28, 10.246], [3.358, 2.598, 12.46], [5.738, 10.232, 6.549], [5.705, 9.288, 17.79], [6.863, 5.125, 14.956], [5.764, 1.306, 10.463], [6.43, 6.566, 7.777], [7.773, 8.708, 13.417], [1.25, 0.537, 7.662], [0.655, 1.933, 5.542], [3.642, 8.702, 6.987], [6.142, 5.999, 9.299], [6.996, 3.828, 15.926], [4.445, 7.923, 10.691], [10.045, 1.15, 9.29], [2.986, -0.017, 16.395], [0.728, 7.141, 8.178], [1.965, 2.031, 9.878], [9.621, 7.134, 5.632], [8.644, 1.46, 8.516], [10.139, 5.967, 7.936], [3.02, 0.403, 5.869], [6.515, 9.054, 16.424], [6.012, 1.358, 14.673], [6.015, 0.751, 13.107], [9.602, 3.796, 11.098], [7.732, 10.273, 11.326], [0.319, 0.971, 13.572], [0.461, 9.756, 5.436], [2.531, 9.997, 14.978], [0.999, 1.764, 8.699], [3.23, 8.253, 11.65], [2.16, 6.698, 7.526], [0.614, 7.347, 9.808], [6.951, 4.47, 10.949], [4.944, 6.432, 7.063], [1.363, 0.512, 6.046], [7.86, 2.588, 9.346], [7.663, 2.353, 11.967], [7.773, 0.113, 8.29], [4.666, 0.243, 9.944], [8.379, 9.39, 6.12], [8.443, 6.795, 10.396], [7.14, 9.61, 7.177], [4.124, 10.233, 6.927], [3.674, 7.267, 7.698], [4.672, 2.103, 15.044], [10.28, 2.947, 6.527], [9.912, 7.083, 11.029], [6.794, 1.034, 11.702], [2.953, 1.092, 12.359], [6.976, 6.152, 10.947], [0.098, 6.128, 12.083], [0.056, 8.493, 7.583], [9.87, 8.713, 6.13], [8.13, 3.373, 10.739], [9.842, 8.664, 11.63], [0.318, 2.509, 13.986], [8.443, 3.756, 16.626], [9.423, 0.273, 13.187], [6.336, 0.035, 15.58], [9.252, 5.818, 6.579], [8.962, 2.128, 7.065], [3.469, 0.324, 11.026], [8.685, 9.542, 12.429], [9.746, 4.379, 5.936], [3.961, 7.389, 9.293], [6.796, 8.162, 7.84], [7.65, 5.815, 6.985], [4.055, 0.388, 8.42], [0.745, 3.134, 7.842], [3.328, 0.179, 13.672], [5.187, 6.306, 23.782], [1.365, 3.424, 20.802], [5.54, 4.358, 18.954], [8.694, 3.56, 18.645], [5.186, 2.422, 25.255], [6.974, 2.47, 21.23], [3.437, 3.718, 24.885], [1.916, 4.366, 18.028], [1.687, 2.422, 25.258], [6.938, 8.969, 24.883], [10.437, -0.061, 23.497], [6.937, 2.468, 23.301], [4.803, 6.173, 19.183], [5.19, 7.674, 25.253], [5.187, 10.114, 25.307], [7.498, 5.354, 19.026], [3.435, 2.467, 23.3], [7.702, 7.034, 14.601], [3.437, 8.968, 24.883], [3.709, 0.431, 19.708], [6.935, 3.718, 24.885], [0.296, 5.181, 20.663], [1.626, 6.273, 21.758], [2.105, 5.623, 16.549], [3.437, -0.06, 23.494], [5.264, 6.718, 21.664], [8.685, 6.304, 23.783], [10.44, 7.718, 23.297], [3.257, 8.409, 20.134], [1.734, 0.941, 21.703], [10.437, 8.966, 24.884], [9.562, 1.821, 18.856], [3.438, 5.19, 23.496], [5.82, 7.892, 15.453], [6.874, 2.607, 19.167], [1.687, 6.304, 23.781], [9.203, 3.662, 20.694], [7.138, 2.549, 14.814], [8.868, 6.174, 21.68], [8.688, 7.673, 25.254], [8.687, 10.115, 25.312], [7.05, 6.236, 20.815], [3.79, 3.338, 19.211], [1.271, 9.1, 18.084], [10.438, 2.466, 23.303], [10.422, 1.802, 20.762], [9.538, 8.242, 21.224], [3.156, 2.041, 20.778], [8.558, 1.228, 21.608], [5.188, 1.055, 23.783], [3.438, 7.717, 23.298], [1.687, 4.864, 25.308], [5.187, 4.864, 25.31], [3.411, 6.629, 20.83], [1.687, 1.054, 23.785], [8.688, 2.423, 25.258], [5.264, 1.444, 21.518], [6.115, 4.304, 20.975], [8.683, 4.864, 25.311], [6.936, 5.19, 23.496], [10.389, 7.161, 19.902], [6.941, 7.719, 23.298], [1.687, 7.672, 25.252], [6.94, -0.058, 23.495], [1.688, 10.113, 25.311], [1.823, 9.864, 19.792], [10.436, 3.718, 24.887], [7.424, 6.152, 12.652], [10.446, 9.897, 20.622], [7.685, 8.175, 20.459], [8.689, 1.055, 23.786], [10.435, 5.19, 23.497], [4.951, 8.794, 13.442], [2.929, 5.135, 13.214], [5.175, 4.495, 12.94], [4.427, 1.42, 17.52], [2.626, 3.373, 14.833], [5.761, 3.796, 16.969], [1.355, 9.686, 10.406], [2.818, 8.434, 14.822], [8.037, 8.452, 16.368], [0.949, -0.01, 14.747], [0.572, 0.884, 17.173], [1.316, 0.786, 12.27], [-0.036, 4.708, 18.545], [5.56, 9.501, 20.394], [2.102, 2.714, 16.995], [1.576, 4.062, 11.341], [9.071, 4.25, 13.561], [10.008, 7.217, 17.523], [1.446, 6.668, 14.119], [3.514, 7.831, 17.395], [9.494, 6.429, 14.965], [2.212, 5.691, 19.494], [1.484, 1.317, 19.347], [5.531, 6.97, 11.452]]}, "run_times": ["melt and quench of 2 cells with the learned potential PET-MAD, 64 runs (168 atoms): 3,206 to 5,577 s each on 4 vCPUs (AMD EPYC, Intel Xeon).", "r²SCAN relaxation, 128 runs (168 atoms): 98 to 1,326 s each on 16 vCPUs (AMD EPYC, Intel Xeon).", "HSE06 single point, 4 runs (168 atoms): 426 to 1,154 s each on 16 vCPUs (AMD EPYC, Intel Xeon)."]}